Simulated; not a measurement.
{"formula": "Rb2Li2NpTe4", "space_group": "C2/m", "property": "electric field gradients and quadrupole couplings", "method": {"name": "r²SCAN+rVV10", "program": "dft", "known_error": "In our tests on 74 crystals, none a known magnet or with a U, 83 quadrupole couplings lay typically 10% from the measured ones, but small ones can be far off, and in four salts with nearly degenerate d orbitals Fe's Mössbauer splittings were mostly 1.6 to 3 times too large."}, "notes": ["The gradients are for atoms at rest. Vzz is the tensor's principal value of largest size. A coupling is the size of eQVzz/h, for the isotope's tabulated quadrupole moment Q (Stone, IAEA, INDC(NDS)-0833, 2021). A site's number counts its element's sites in the structure's order.", "Spin–orbit coupling is left out, which can move the gradients at and beside Np and Te. In our tests it moved some heavy elements' by next to nothing, and Bi's in Bi₂Se₃ by over half.", "The gradients are those of the magnetic state, whose order, uneven filling of the orbitals or slight distortion can give a site a gradient or an asymmetry that the structure's symmetry forbids. Where it makes a site's atoms differ, the largest is given. An NQR line leaves out the hyperfine field of that order, which would split it.", "The remaining notes are on the crystal's structure and ground state.", "A partly filled 5f shell has several states in r²SCAN, and a calculation can end in one that is up to 0.1 eV per atom above the lowest, with another gap and another ranking of the magnetic orders.", "The ground state's moments on neptunium are the spins alone, without the orbital moments that spin–orbit coupling brings. The real moments on neptunium, and their order, may be quite different, or they may vanish.", "With moments on an open 5f shell, the gap in r²SCAN+rVV10 was typically one to two thirds of HSE06's in our tests, both without spin–orbit coupling, which may narrow them.", "With spin–orbit coupling a gap in r²SCAN+rVV10 is usually too narrow, so it needn't be nearer the real one than the gap without.", "r²SCAN+rVV10 can choose the wrong magnetic order, or give one to a crystal that really has none."], "caution": "Some of these results are doubtful; see the notes after them.", "values": {"sites": {"Rb": {"Vzz_1e21_V_per_m2": -1.38, "asymmetry": 0.02, "isotope": "87Rb", "quadrupole_coupling_size_MHz": 4.46, "highest_NQR_line_MHz": 2.23}, "Li": {"Vzz_1e21_V_per_m2": -0.027, "asymmetry": 0.26, "Vzz_axis": "along b", "isotope": "7Li", "quadrupole_coupling_size_MHz": 0.026, "highest_NQR_line_MHz": 0.013}, "Np": {"Vzz_1e21_V_per_m2": null}, "Te1": {"Vzz_1e21_V_per_m2": 4.8, "asymmetry": 0.88}, "Te2": {"Vzz_1e21_V_per_m2": 4.02, "asymmetry": 0.66}}}, "structure": {"cell": {"a": 16.539, "b": 4.556, "c": 8.437, "beta": 109.84}, "sites": [["Rb", "4i", 0.1368, 0, 0.5648], ["Li", "4i", 0.3178, 0, 0.0123], ["Np", "2a", 0, 0, 0], ["Te", "4i", 0.1946, 0, 0.1765], ["Te", "4i", 0.4845, 0, 0.2359]], "relaxed_in": "r²SCAN+rVV10", "starting_structure": "a calculated one from the Alexandria database"}, "ground_state": {"method": "r²SCAN+rVV10", "program": "dft", "energy_above_hull_meV_per_atom": 2, "magnetic_order": "antiferromagnetic"}, "notes_on_the_results": {"notes": ["In 10²¹ V/m², Vzz comes out as +7.78 (asymmetry 0.01) at Np. That isn't given as a value, since the f shell may be partly filled, and this calculation can't be relied on for which of its orbitals are filled.", "Where the asymmetry is near 1, Vzz's sign and axis say little."]}, "run_times": {"this_property": ["r²SCAN+rVV10 single point with electric field gradients (18 atoms, 64 k-points, spin-polarised): 8.2 min on 16 vCPUs (Intel Xeon)."]}}